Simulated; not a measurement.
{"material": "amorphous SiO₂/largely crystalline HfO₂ with an oxide layer of 50% Mo and 50% Ti", "family": "dipole layers between amorphous silica and largely crystalline hafnia", "design": {"dopant": "Mo", "codopant": "Ti", "share": 50}, "added_cations_1e14_per_cm2": {"Mo": 3.63, "Ti": 3.63}, "method": "Learned potentials made this structure. NEP89 quenched the two films, and PET-MAD relaxed them, and then, with every mass set to 25 u, melted the middle of the stack at 5000 K, held it at 3200 K for 4.5 ps, cooled it to 1400 K in 9 ps and then to 100 K, and relaxed it. r²SCAN at 500 eV (PAW, Γ point, dipole correction) then relaxed it for up to 12 steps, towards 0.12 eV/Å. Atoms tagged 0 stayed where the potentials put them, and those tagged 2 moved as one body. The undoped stacks' and crystalline oxides' values were calculated beforehand in the DFT code, with the same PAW files. A threshold shift is the vacuum step of a blank, which is the same stack with a layer of HfO₂, less this stack's.", "check_against_measurements": "This method missed its check: for six elements, differences between mean shifts were 0.32 V off, where 0.25 was allowed and predicting no change gives 0.44. That supports a large change's direction, and not its size. The other quantities are unchecked. No measured shift was compared for Mo. Measured with Ti alone, in other stacks: about +0.25 V for 1 nm of its oxide (Maeng et al., Applied Physics Letters 96, 082905, 2010).", "limits": "There is no silicon channel, gate metal or fixed charge, and the layer was put at the interface by hand. The potentials have no explicit long-range electrostatics. PET-MAD's energies favour large dipoles more than r²SCAN's do, so it probably exaggerates differences between layers. The slab's free faces can set its gap. The melt's height is fixed by an assumed volume for each oxide, which the added thickness mostly repeats.", "note": "This is one small glass. Its step scatters from glass to glass by 0.6 to 1.2 V, depending on the layer, so only the mean of many is a prediction. A state's shares are as the DFT code divides it among the atoms, and another division would give other shares.", "zero_of_the_shifts": "The blank only adds HfO₂ to HfO₂, which should shift nothing, yet its vacuum step lies 0.26 ± 0.05 V from that of the stack with no layer, for an unknown cause. So the zero of these shifts is unsure by about that much, and those from the blank were mostly more negative than the measured ones.", "threshold_shift_of_all_cells_V": {"mean": -0.268, "standard_error": 0.067, "cells": 127, "mean_from_the_stack_with_no_layer": -0.002}, "r2SCAN": {"vacuum_step_hafnia_less_silica_eV": -1.705, "slab_gap_eV": 2.582, "highest_filled_state_shares": {"O": 0.95, "Si": 0.0, "Hf": 0.05, "Mo": 0.0, "Ti": 0.0}, "lowest_empty_state_shares": {"O": 0.35, "Si": 0.0, "Hf": 0.02, "Mo": 0.46, "Ti": 0.17}, "threshold_shift_V": 0.016, "largest_force_left_eV_per_angstrom": 0.108, "dopants": {"Mo": {"effective_coordination_number": 3.77, "oxygen_bond_angstrom": 1.776, "share_of_its_oxygens_on_Si": 0.0, "share_of_its_oxygens_on_Hf": 0.33}, "Ti": {"effective_coordination_number": 4.82, "oxygen_bond_angstrom": 1.895, "share_of_its_oxygens_on_Si": 0.11, "share_of_its_oxygens_on_Hf": 0.58}}, "Si_O_Si_bridges": 47, "oxygens_on_one_Si": 2, "O_O_bonds": 0}, "structure_from_the_learned_potentials": {"cell_angstrom": [10.5, 10.5, 30.0], "elements": "O O O O O O O O O Si O O Si Si O Si Si Si O O O O O O O Si O O O O O Si O O O O O O O O O O Si Si Si O Si O O O Si O O O Si Si O O Si Si Si O Si O Si Si O O Si O Si Si O Hf O O O O O O O Hf Hf O O O Hf Hf O Hf O O O Hf Hf O Hf O O O Hf O O O O O O Hf O O O O Hf O O Hf O Hf Hf O O O O Hf O Hf O O O O O Hf O Hf Hf O Hf Hf O Hf O Hf O O O Mo O O O Mo Ti O O Ti Ti O Mo O O O O O O Mo O O O O Ti O O O", "tags": "1001000100101011101011011101100011011110001100100000001011101111101100002221211212211121211222111111121212112122211111221221121112222212212221221111111111111111111111111111", "positions_angstrom": [[1.18, 0.517, 10.322], [7.977, 2.748, 6.952], [0.426, 9.484, 7.534], [2.527, 9.644, 12.21], [2.584, 2.646, 5.824], [4.185, 0.449, 6.285], [9.515, 9.741, 5.347], [1.47, 5.726, 9.92], [2.039, 4.202, 7.85], [7.746, 1.691, 8.147], [10.431, 10.16, 12.349], [6.371, 1.012, 7.69], [2.56, 0.594, 9.487], [0.568, 9.525, 5.908], [6.954, 6.734, 12.39], [5.222, 4.848, 9.689], [0.962, 5.784, 11.493], [9.56, 9.828, 8.322], [5.84, 10.493, 10.336], [1.297, 8.131, 5.41], [8.251, 6.345, 10.148], [3.448, 1.431, 10.551], [8.597, 4.931, 5.71], [8.673, 8.381, 11.988], [7.46, 2.067, 9.705], [2.007, 3.192, 12.97], [0.085, 3.268, 6.322], [4.465, 3.834, 19.019], [5.161, 5.543, 11.151], [8.351, 9.051, 7.566], [9.152, 0.88, 8.152], [5.559, 10.349, 6.943], [3.558, 3.216, 12.463], [9.892, 6.074, 11.941], [2.138, 6.81, 7.586], [3.296, 9.649, 9.607], [9.532, 9.455, 9.876], [5.826, 2.012, 11.84], [1.23, 4.302, 12.089], [9.245, 4.48, 8.294], [2.243, 1.184, 7.976], [7.773, 6.522, 7.661], [8.454, 6.834, 11.671], [2.696, 8.139, 12.864], [9.147, 3.828, 6.786], [1.614, 5.299, 5.527], [4.383, 2.523, 11.267], [8.038, 7.598, 5.324], [1.598, 0.23, 5.574], [6.657, 4.666, 8.921], [1.607, 3.85, 6.332], [4.051, 5.562, 8.844], [10.165, 6.702, 6.69], [6.602, 9.758, 5.803], [6.815, 1.142, 10.889], [1.216, 6.734, 6.251], [5.831, 5.806, 17.211], [4.278, 7.606, 12.793], [4.896, 9.347, 9.728], [2.69, 1.112, 6.407], [5.435, 7.007, 11.783], [1.849, 6.986, 12.106], [9.173, 9.781, 11.43], [5.343, 8.006, 10.494], [1.361, 0.263, 11.94], [8.066, 5.465, 8.842], [4.707, 3.368, 9.944], [8.058, 0.438, 11.636], [8.619, 6.443, 6.288], [5.19, 9.317, 8.175], [2.451, 5.576, 8.598], [8.099, 9.102, 5.954], [5.629, 3.849, 22.858], [4.159, 7.35, 24.246], [2.864, 2.103, 24.62], [4.131, 0.96, 18.6], [5.306, 9.1, 24.671], [7.049, 5.572, 21.011], [1.792, 2.062, 20.972], [8.158, 3.851, 22.668], [7.693, 2.85, 14.396], [6.746, 5.6, 23.149], [1.495, 2.103, 23.146], [3.867, 7.109, 15.676], [8.298, 5.112, 16.196], [1.373, 7.34, 19.283], [1.496, 9.102, 23.143], [0.43, 5.46, 19.274], [0.057, 2.1, 24.672], [3.234, 0.373, 20.536], [1.925, 9.14, 21.01], [2.864, 9.104, 24.618], [2.862, 5.606, 24.619], [4.159, 0.35, 24.248], [8.447, 3.808, 20.592], [1.786, 5.582, 21.003], [3.14, 3.863, 20.59], [8.057, 9.028, 18.832], [1.407, 2.126, 17.257], [9.193, 6.57, 18.519], [5.715, 2.223, 19.369], [2.909, 7.352, 22.661], [4.357, 2.078, 20.884], [5.304, 5.599, 24.671], [9.629, 9.001, 20.768], [8.113, 5.602, 24.625], [6.707, 0.465, 19.099], [8.863, 9.887, 17.098], [0.379, 3.852, 22.859], [6.21, 3.027, 16.887], [0.38, 7.352, 22.858], [0.057, 9.101, 24.671], [9.41, 7.351, 24.251], [1.772, 0.318, 19.076], [7.038, 2.083, 21.002], [5.727, 5.426, 19.4], [9.746, 0.416, 18.763], [0.542, 9.182, 19.382], [4.158, 3.849, 24.249], [8.159, 0.351, 22.666], [6.995, 9.147, 21.054], [8.115, 2.103, 24.626], [8.161, 7.35, 22.667], [0.494, 2.134, 19.331], [4.29, 5.654, 20.82], [6.746, 2.102, 23.151], [9.54, 1.958, 20.772], [6.414, 7.327, 19.358], [1.774, 3.591, 14.534], [2.909, 0.352, 22.662], [5.631, 0.352, 22.859], [9.412, 0.35, 24.25], [0.38, 0.351, 22.855], [1.494, 5.603, 23.145], [3.015, 7.307, 20.531], [5.306, 2.1, 24.676], [6.747, 9.101, 23.148], [8.328, 0.253, 20.466], [5.633, 7.35, 22.858], [9.409, 3.851, 24.252], [8.115, 9.104, 24.624], [8.24, 7.376, 20.436], [2.906, 3.852, 22.664], [0.056, 5.602, 24.673], [1.522, 1.66, 12.74], [4.747, 7.22, 17.096], [5.0, 3.979, 14.551], [2.299, 9.773, 16.61], [9.532, 5.651, 20.754], [8.168, 2.95, 15.987], [6.045, 9.177, 19.227], [0.003, 8.667, 17.49], [4.359, 9.118, 20.18], [0.892, 8.832, 15.673], [2.792, 0.82, 17.273], [3.188, 4.28, 16.68], [4.602, 3.348, 16.042], [10.393, 7.09, 15.422], [9.736, 3.714, 18.99], [2.009, 8.371, 14.305], [5.431, 8.895, 17.398], [9.922, 3.142, 15.902], [0.521, 5.243, 17.116], [9.192, 6.577, 16.636], [10.062, 9.962, 15.413], [8.091, 7.964, 16.412], [3.85, 1.693, 15.914], [7.016, 3.845, 19.168], [1.309, 3.796, 16.298], [3.799, 6.838, 18.586], [8.114, 1.236, 16.605], [1.723, 3.85, 19.178]]}, "structure_after_r2SCAN": {"cell_angstrom": [10.5, 10.5, 30.0], "elements": "O O O O O O O O O Si O O Si Si O Si Si Si O O O O O O O Si O O O O O Si O O O O O O O O O O Si Si Si O Si O O O Si O O O Si Si O O Si Si Si O Si O Si Si O O Si O Si Si O Hf O O O O O O O Hf Hf O O O Hf Hf O Hf O O O Hf Hf O Hf O O O Hf O O O O O O Hf O O O O Hf O O Hf O Hf Hf O O O O Hf O Hf O O O O O Hf O Hf Hf O Hf Hf O Hf O Hf O O O Mo O O O Mo Ti O O Ti Ti O Mo O O O O O O Mo O O O O Ti O O O", "tags": "1001000100101011101011011101100011011110001100100000001011101111101100002221211212211121211222111111121212112122211111221221121112222212212221221111111111111111111111111111", "positions_angstrom": [[1.259, 0.479, 10.366], [7.977, 2.748, 6.952], [0.426, 9.484, 7.534], [2.58, 9.621, 12.334], [2.584, 2.646, 5.824], [4.185, 0.449, 6.285], [9.515, 9.741, 5.347], [1.554, 5.641, 9.99], [2.039, 4.202, 7.85], [7.746, 1.691, 8.147], [10.487, 10.179, 12.379], [6.371, 1.012, 7.69], [2.611, 0.569, 9.492], [0.568, 9.525, 5.908], [7.086, 6.669, 12.35], [5.223, 4.833, 9.668], [1.094, 5.75, 11.572], [9.56, 9.828, 8.322], [5.912, 10.445, 10.345], [1.297, 8.131, 5.41], [8.365, 6.327, 10.134], [3.509, 1.415, 10.544], [8.597, 4.931, 5.71], [8.797, 8.344, 11.991], [7.488, 2.058, 9.708], [2.21, 3.144, 13.068], [0.085, 3.268, 6.322], [5.407, 3.074, 19.188], [5.232, 5.508, 11.135], [8.351, 9.051, 7.566], [9.152, 0.88, 8.152], [5.559, 10.349, 6.943], [3.717, 3.194, 12.475], [10.01, 6.033, 11.958], [2.138, 6.81, 7.586], [3.356, 9.617, 9.676], [9.582, 9.456, 9.879], [5.901, 1.977, 11.826], [1.399, 4.347, 12.341], [9.245, 4.48, 8.294], [2.243, 1.184, 7.976], [7.773, 6.522, 7.661], [8.588, 6.799, 11.655], [2.913, 8.092, 12.835], [9.147, 3.828, 6.786], [1.614, 5.299, 5.527], [4.471, 2.492, 11.241], [8.038, 7.598, 5.324], [1.598, 0.23, 5.574], [6.657, 4.666, 8.921], [1.607, 3.85, 6.332], [4.051, 5.562, 8.844], [10.165, 6.702, 6.69], [6.602, 9.758, 5.803], [6.884, 1.103, 10.883], [1.216, 6.734, 6.251], [6.653, 5.095, 17.335], [4.478, 7.62, 12.678], [4.965, 9.31, 9.73], [2.69, 1.112, 6.407], [5.6, 6.969, 11.698], [1.958, 7.007, 12.115], [9.251, 9.766, 11.44], [5.508, 7.942, 10.391], [1.437, 0.246, 11.987], [8.066, 5.465, 8.842], [4.739, 3.345, 9.916], [8.116, 0.401, 11.643], [8.619, 6.443, 6.288], [5.19, 9.317, 8.175], [2.451, 5.576, 8.598], [8.099, 9.102, 5.954], [6.635, 3.094, 23.077], [5.165, 6.595, 24.465], [3.869, 1.348, 24.84], [5.06, 0.235, 18.828], [6.312, 8.344, 24.89], [8.005, 4.805, 21.192], [2.771, 1.328, 21.184], [9.164, 3.096, 22.887], [8.715, 2.161, 14.592], [7.751, 4.844, 23.368], [2.5, 1.347, 23.365], [4.662, 6.555, 15.896], [9.271, 4.468, 16.418], [2.312, 6.612, 19.514], [2.502, 8.346, 23.362], [1.366, 4.743, 19.532], [1.063, 1.344, 24.891], [4.178, -0.356, 20.756], [2.894, 8.407, 21.221], [3.87, 8.349, 24.837], [3.868, 4.85, 24.838], [5.165, -0.406, 24.467], [9.392, 3.071, 20.803], [2.772, 4.849, 21.226], [4.102, 3.131, 20.792], [8.98, 8.277, 19.104], [2.36, 1.444, 17.459], [10.1, 5.844, 18.798], [6.656, 1.461, 19.608], [3.915, 6.596, 22.88], [5.331, 1.341, 21.12], [6.31, 4.844, 24.89], [10.598, 8.262, 20.97], [9.119, 4.847, 24.844], [7.67, -0.278, 19.297], [9.68, 9.188, 17.373], [1.385, 3.097, 23.078], [7.129, 2.462, 16.957], [1.386, 6.597, 23.077], [1.063, 8.346, 24.89], [10.416, 6.596, 24.47], [2.701, -0.393, 19.305], [8.008, 1.33, 21.217], [6.678, 4.676, 19.544], [10.664, -0.306, 18.976], [1.494, 8.454, 19.584], [5.164, 3.094, 24.468], [9.165, -0.404, 22.886], [7.956, 8.4, 21.281], [9.121, 1.348, 24.845], [9.166, 6.595, 22.886], [1.443, 1.41, 19.548], [5.266, 4.91, 20.983], [7.752, 1.346, 23.37], [10.515, 1.218, 20.997], [7.361, 6.574, 19.557], [2.221, 3.34, 14.692], [3.914, -0.404, 22.881], [6.637, -0.404, 23.078], [10.417, -0.405, 24.469], [1.386, -0.404, 23.074], [2.5, 4.848, 23.364], [3.973, 6.572, 20.747], [6.311, 1.345, 24.895], [7.753, 8.346, 23.367], [9.292, -0.488, 20.695], [6.639, 6.595, 23.077], [10.415, 3.095, 24.472], [9.12, 8.348, 24.843], [9.197, 6.621, 20.648], [3.912, 3.096, 22.883], [1.062, 4.846, 24.892], [1.635, 1.655, 12.765], [5.612, 6.551, 17.283], [5.758, 3.175, 14.619], [3.165, 9.069, 16.897], [10.505, 4.898, 21.025], [9.023, 2.234, 16.225], [6.997, 8.422, 19.461], [0.824, 7.904, 17.745], [5.323, 8.396, 20.418], [1.711, 8.211, 15.938], [3.699, 0.131, 17.507], [4.014, 3.594, 16.771], [5.457, 2.683, 16.184], [11.294, 6.459, 15.625], [10.684, 2.996, 19.23], [2.609, 8.096, 14.405], [6.36, 8.184, 17.637], [10.779, 2.43, 16.341], [1.425, 4.629, 17.373], [10.135, 5.93, 16.888], [10.888, 9.353, 15.741], [8.974, 7.273, 16.66], [4.766, 1.011, 16.144], [7.961, 3.073, 19.35], [2.103, 3.186, 16.502], [4.711, 6.161, 18.795], [8.907, 0.523, 16.811], [2.666, 3.134, 19.402]]}, "run_times": ["melt and quench of 2 cells with the learned potential PET-MAD, 64 runs (172 atoms): 2,129 to 6,232 s each on 4 vCPUs (AMD EPYC, Intel Xeon).", "r²SCAN relaxation, 128 runs (172 atoms): 163 to 1,168 s each on 16 vCPUs (AMD EPYC, Intel Xeon).", "HSE06 single point, 4 runs (172 atoms): 788 to 1,011 s each on 16 vCPUs (AMD EPYC)."]}